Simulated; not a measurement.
{"formula": "Co13Ga3", "space_group": "Amm2", "property": "surface energy and work function", "of": {"face": "(1 1 1)", "terminations": ["Co7Ga, with Co6Ga2 at 2.06 Å beneath it as cut", "Co6Ga2, with Co7Ga at 2.06 Å beneath it as cut"]}, "method": {"name": "r²SCAN on a slab", "program": "dft", "known_error": "In our r²SCAN tests on four faces of Fe and Ni, work functions were 0.25 to 1.0 eV too low, and Fe's mean surface energy matched measurement; other magnets' are untested."}, "notes": ["The slab was started in the crystal's magnetic order, and no other was tried at the face.", "The surface stress is rough: in our test on one face of a metal, it went from 0.8 to 1.9 N/m with the mesh and the thickness.", "The moments are sizes, for each element's outermost atoms, however deep those lie. Each is within a sphere whose radius is about 0.4 of its atom's shortest bond, so a change in that bond at the face changes the value by that alone.", "The cut breaks 34.0 Co–Co (2.46 to 2.60 Å) and 20.4 Co–Ga (2.46 to 2.61 Å) bonds per nm², for the two new faces together.", "The slab's two sides differ, so its energy and stress are their means, and any pair of numbers is in the order of the terminations.", "The slab is bare and stoichiometric. A learned potential (PET-OMat) chose its cut and starting positions, from which r²SCAN relaxed it, with its middle held. A reconstruction may have been missed, and no other thickness was tried.", "The remaining notes are on the crystal's structure and ground state.", "r²SCAN puts the magnetic metals Cr, Fe and Co too low in energy beside many of their compounds, so one that has been made can seem unstable, most of all where that element is among its competing phases.", "r²SCAN can give a metal moments that are too large, or that the real one lacks, and can choose the wrong order."], "structure": {"cell": {"a": 7.211, "b": 6.969, "c": 7.226}, "sites": [["Co", "2a", 0, 0, 0], ["Co", "2a", 0, 0, 0.4825], ["Co", "2b", 0.5, 0, -0.0007], ["Co", "4c", 0.2445, 0, 0.2344], ["Co", "4d", 0, 0.2475, 0.2408], ["Co", "4e", 0.5, 0.2454, 0.7353], ["Co", "8f", 0.2462, 0.2485, 0.4912], ["Ga", "2b", 0.5, 0, 0.4721], ["Ga", "4c", 0.2451, 0, 0.7475]], "relaxed_in": "r²SCAN", "starting_structure": "a calculated one from the Alexandria database", "slab": {"atoms": 48, "thickness_A": 12.4, "surface_cell": {"a": 5.02, "b": 8.79, "gamma": 88.8}}}, "values": {"mean_surface_energy_J_per_m2": 1.93, "work_function_eV": [4.97, 4.78], "mean_tensile_surface_stress_averaged_over_directions_N_per_m": 3.5, "outer_atoms_move_out_from_slab_middle_A": [{"Ga": 0.33, "Co": -0.05}, {"Co": -0.09, "Ga": 0.24}], "moment_within_spheres_of_topmost_atoms_μB": [{"Co": 1.94}, {"Co": 1.89}], "their_moment_within_spheres_in_the_crystal_μB": [{"Co": 1.74}, {"Co": 1.75}]}, "ground_state": {"method": "r²SCAN", "program": "dft", "energy_above_hull_meV_per_atom": 49, "magnetic_order": "ferromagnetic"}, "notes_on_the_results": {"notes": ["Another cut of this face gives 1.97 J/m², as the mean of its two sides."]}, "run_times": {"this_property": ["The learned potential PET-OMat, first guess at the structure, which DFT may not use (16 atoms): 9 s on 4 vCPUs (AMD EPYC).", "The learned potential PET-OMat, screening and relaxations of candidate slabs, 3 runs (at most 96 atoms): from 53 s (1 face) to 2.4 min (12 faces) on 16 vCPUs, summing to 4.8 min.", "r²SCAN relaxation in a fixed cell, 4 runs (spin-polarised, cell with vacuum): from 2.9 min (32 atoms, 64 k-points, 5 steps) to 14 min (48 atoms, 40 k-points, 6 steps) on 16 vCPUs, summing to 31 min.", "r²SCAN single point, 7 runs (spin-polarised): from 67 s (16 atoms, 1,089 k-points) to 16 min (48 atoms, 77 k-points, cell with vacuum) on 16 vCPUs, summing to 56 min.", "Together these used 25 vCPU-hours.", "These runs were for 4 cuts of its faces together."]}}